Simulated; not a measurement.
{"material": "Pnma LaLuO₃(100) on Pm-3m NiAl(110)", "what": "A dielectric film's permittivity, and the inverse capacitance of its ideal interface, calculated in r²SCAN+rVV10", "check_against_measurements": "The interface capacitance from this method failed its check against measurements, so it is only an ideal, abrupt interface's and shouldn't be taken for a real device's. On six measured capacitors it did worse than guessing, being about 60 m²/F too low for two of amorphous Al₂O₃, for which sapphire stood in, and from 7 too low to 9 too high for the others. The permittivities were far better than guessing, but also missed the bars that were set beforehand: the static one through a few crystals with soft modes, and the electronic one narrowly.", "cell": {"method": "Both lattices are from r²SCAN+rVV10 in VASP, and the electrode is strained to fit the film. This is the pair's smallest fit, whose faces needn't be those that would grow. The learned potential PET-MAD, with D3's dispersion, relaxed 32 placings and chose the endings and how the two lie. r²SCAN+rVV10 in our DFT code then relaxed the stack to 0.01 eV/Å, within any symmetry that it nearly had, and with the electrode's last 3 Å held where that potential left it. The DFT runs have no spin. It wasn't searched for unstable modes, and nothing tests whether the two would react.", "film": {"bulk_lattice_lengths_A": [5.956, 8.295, 5.778], "atoms": 90, "thickness_between_outer_atoms_A": 25.8, "plane_at_the_interface_before_relaxing": "2 O"}, "electrode": {"bulk_lattice_lengths_A": [2.857, 2.857, 2.857], "atoms": 40, "thickness_between_outer_atoms_A": 8.3, "plane_at_the_interface_before_relaxing": "4 Ni and 4 Al", "strain_in_the_plane": "+2.6% and +1.1%"}, "shortest_distance_across": "1.81 Å, from the electrode's Al to the film's O"}, "definitions": "The permittivity is along the film's normal. For a film of thickness t, 1/C per area is t/(ε ε₀) plus this one interface's inverse capacitance, and a capacitor's other interface adds its own. t counts from where the film would begin if all its atoms had the density of its middle, and each Å by which that plane is moved into the film adds 11.29/ε m²/F. A negative value only means that the film acts thinner than t. The added oxide thickness is the same quantity in Å of SiO₂. The electrode's imperfect screening is included. A small part of that, the Fermi level's rise within its bands, was worked out from its levels outside the program. Here t counts from 1.24 Å above the electrode's highest atom. Our DFT code's own output counts t from the input's dielectric_boundary, midway between the two sides, and lacks that small part, so it prints another value.", "with_relaxed_ions": {"method": "r²SCAN+rVV10, on 5×3 k-points with 0.15 eV of Gaussian smearing. A charged sheet over the film draws in 3×10¹² electrons per cm², and the values come from a straight line through the potential's change in the film. The ions relax in its field, at 0 K, with the film free along its normal and in shear but clamped in its plane. Constant forces cancel those that the first relaxation left.", "program": "Our DFT code (PAW, 500 eV)", "known_error": "The permittivity was a median of 4% from measurements at room temperature, on 39 crystals, but four of the five measured above 30 came out 18 to 110% too high. The inverse capacitance failed its check, and in trials on about 40 stacks a thicker film, a tighter relaxation or an electrode's finer k-mesh moved it by up to 0.8 m²/F, but for one that then fell into another structure.", "warnings": ["Some of these results are doubtful; see the notes after them."], "errors_from_the_lines_bend_and_any_leak_alone": {"permittivity": 1.0, "inverse_capacitance_m2_per_F": 0.3}, "static_permittivity": 25.6, "inverse_interface_capacitance_m2_per_F": -0.1, "added_oxide_thickness_A": 0.0, "notes_on_the_results": {"warnings": ["The gate stack's results may be inaccurate because the permittivity varies by 4.9% near the middle of the film. Use a thicker film of one material."]}}, "with_frozen_ions": {"method": "r²SCAN+rVV10, on 5×3 k-points with 0.15 eV of Gaussian smearing. A charged sheet over the film draws in 3×10¹² electrons per cm², and the values come from a straight line through the potential's change in the film. The ions are frozen.", "program": "Our DFT code (PAW, 500 eV)", "known_error": "The permittivity was 5% too high on average, against 36 measured crystals. This inverse capacitance wasn't compared with measurements. A k-mesh twice as fine moved it by up to 0.3 m²/F on ten electrodes. VASP repeated it within 0.5 on five of the six stacks that had a value in both codes.", "errors_from_the_lines_bend_and_any_leak_alone": {"permittivity": 0.0005, "inverse_capacitance_m2_per_F": 0.004}, "electronic_permittivity": 4.44, "inverse_interface_capacitance_m2_per_F": 0.7, "added_oxide_thickness_A": 0.2}, "bulk_crystal": {"method": "The dielectric response of the film's bulk crystal in r²SCAN+rVV10, along the film's normal, at 0 K and in a fixed cell", "program": "our DFT code", "known_error": "Against measurements, the electronic value was 5% too high on average (41 crystals). The static one was a median of 5% off (43), but up to 60% too high where a mode is soft, and over three times too high in rutile.", "warnings": ["Some of these results are doubtful; see the notes after them."], "pressure_at_this_lattice_GPa": 2.5, "static_permittivity": 25.0, "electronic_permittivity": 4.44, "notes_on_the_results": {"warnings": ["The static dielectric tensor may be off by 0.1% because a polar mode is soft. Rerun with .accuracy('high') and without any SCF tolerance, then compare the two tensors."]}}, "structure": {"about": "As relaxed above. The first 90 atoms are the film's.", "cell_in_the_plane_A": [[5.778, 0.0], [0.0, 8.295]], "symbols": "O O La O Lu Lu O La O O O O La O Lu Lu O La O O O O La O Lu Lu O La O O O O La O Lu Lu O La O O O O La O Lu Lu O La O O O O La O Lu Lu O La O O O O La O Lu Lu O La O O O O La O Lu Lu O La O O O O La O Lu Lu O La O O Ni Al Ni Al Ni Al Ni Al Ni Al Ni Al Ni Al Ni Al Ni Al Ni Al Ni Al Ni Al Ni Al Ni Al Ni Al Ni Al Ni Al Ni Al Ni Al Ni Al", "positions_A": "3.63 4.01 41.88; 3.63 0.14 41.88; 2.91 6.22 41.23; 0.56 2.07 41.41; 5.58 0.10 40.99; 5.58 4.04 40.99; 5.22 6.22 40.89; 2.79 2.07 40.90; 1.61 4.68 39.85; 1.61 7.76 39.85; 4.66 3.66 39.17; 4.66 0.48 39.17; 0.08 6.22 38.39; 2.13 2.07 38.40; 2.82 0.01 38.08; 2.82 4.13 38.08; 3.51 6.22 37.88; 5.65 2.07 37.70; 1.09 4.67 36.85; 1.09 7.77 36.85; 3.95 3.63 36.23; 3.95 0.51 36.23; 2.74 6.22 35.39; 0.63 2.07 35.34; -0.06 -0.01 35.04; -0.06 4.16 35.04; 5.01 6.22 34.75; 2.92 2.07 34.74; 1.71 4.68 33.87; 1.71 7.76 33.87; 4.60 3.62 33.22; 4.60 0.52 33.22; 0.03 6.22 32.35; 2.14 2.07 32.35; 2.83 -0.01 32.05; 2.83 4.15 32.05; 3.53 6.22 31.73; 5.64 2.07 31.73; 1.06 4.66 30.87; 1.06 7.77 30.87; 3.95 3.62 30.21; 3.95 0.52 30.21; 2.75 6.22 29.34; 0.64 2.07 29.34; -0.06 0.00 29.04; -0.06 4.14 29.04; 5.03 6.22 28.74; 2.92 2.07 28.73; 1.72 4.67 27.86; 1.72 7.77 27.86; 4.60 3.62 27.21; 4.60 0.52 27.21; 0.03 6.22 26.34; 2.14 2.07 26.32; 2.83 0.00 26.03; 2.83 4.15 26.03; 3.53 6.22 25.72; 5.64 2.07 25.71; 1.06 4.67 24.85; 1.06 7.77 24.85; 3.95 3.63 24.20; 3.95 0.52 24.20; 2.75 6.22 23.32; 0.63 2.07 23.31; -0.06 -0.01 23.02; -0.06 4.16 23.02; 5.03 6.22 22.68; 2.91 2.07 22.73; 1.73 4.65 21.86; 1.73 7.79 21.86; 4.61 3.63 21.20; 4.61 0.51 21.20; -0.02 6.22 20.24; 2.16 2.07 20.30; 2.84 0.00 20.04; 2.84 4.14 20.04; 3.46 6.22 19.74; 5.64 2.07 19.73; 1.06 4.59 18.86; 1.06 7.85 18.86; 3.97 3.65 18.19; 3.97 0.49 18.19; 2.84 6.22 17.33; 0.52 2.07 17.38; -0.02 8.24 17.06; -0.02 4.20 17.06; 5.11 6.22 17.23; 2.77 2.07 16.85; 1.92 4.36 16.06; 1.92 8.07 16.06; 0.39 2.07 6.12; 1.83 8.29 6.00; 0.39 8.29 8.08; 1.83 2.07 8.03; 0.39 2.07 10.03; 1.83 8.30 10.05; 0.42 8.29 12.05; 1.81 2.07 12.08; 0.34 2.07 13.97; 1.85 8.26 14.26; 0.39 6.22 6.12; 1.83 4.15 6.00; 0.39 4.15 8.08; 1.83 6.22 8.03; 0.41 6.22 10.02; 1.83 4.14 10.05; 0.42 4.15 12.05; 1.82 6.22 12.08; 0.26 6.22 13.90; 1.85 4.18 14.26; 3.28 2.07 6.12; 4.72 8.29 6.00; 3.28 8.29 8.08; 4.72 2.07 8.03; 3.27 2.07 10.05; 4.72 8.30 10.05; 3.24 0.01 12.04; 4.74 2.07 12.00; 3.31 2.07 13.90; 4.70 0.02 14.00; 3.28 6.22 6.12; 4.72 4.15 6.00; 3.28 4.15 8.08; 4.72 6.22 8.03; 3.26 6.22 10.04; 4.72 4.14 10.05; 3.24 4.14 12.04; 4.73 6.22 11.95; 3.39 6.22 13.84; 4.70 4.12 14.00"}, "run_times": ["structure search with the learned potential PET-MAD and D3 (130 atoms): 237 s on 16 vCPUs (AMD EPYC).", "r²SCAN+rVV10 relaxation of the stack in our DFT code (130 atoms): 657 s on 16 vCPUs (AMD EPYC).", "r²SCAN+rVV10 gating of the stack with frozen ions in our DFT code (130 atoms): 868 s on 16 vCPUs (AMD EPYC).", "r²SCAN+rVV10 gating of the stack with relaxed ions in our DFT code (130 atoms): 1,692 s on 32 vCPUs (AMD EPYC).", "r²SCAN+rVV10 dielectric response of the bulk crystal in our DFT code (20 atoms): 229 s on 16 vCPUs (AMD EPYC)."]}